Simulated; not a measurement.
{"formula": "C16H16BFeP", "space_group": "P-1", "property": "Mössbauer parameters", "of": {"nucleus": "57Fe"}, "method": {"name": "r²SCAN+rVV10", "program": "dft", "known_error": "In our tests its isomer shifts missed 37 measured ones by 0.07 mm/s on average, and its splittings were typically a quarter off, but far more in FeSi, FeP and FeSe and where d orbitals are nearly degenerate."}, "notes": ["The parameters are for atoms at rest. Velocities are for the γ ray of 14.41 keV. The splitting has the sign of eQVzz, for the excited level's tabulated quadrupole moment Q of +160 mb (Stone, IAEA, INDC(NDS)-0833, 2021).", "The isomer shift is against α-iron, at room temperature, from the density at the nucleus by a straight line that is fitted to the measured shifts of 37 sites.", "The remaining notes are on the crystal's structure and ground state.", "In a crystal of molecules, the gap in r²SCAN+rVV10 was typically 35 to 45% narrower than by G₀W₀ in our tests."], "values": {"sites": {"Fe": {"isomer_shift_mm_per_s": 0.39, "quadrupole_splitting_mm_per_s": 1.57, "Vzz_1e21_V_per_m2": 9.42, "asymmetry": 0.13, "Vzz_axis": "at 47° to its shortest bond (to C)"}}}, "structure": {"cell": {"a": 7.289, "b": 8.89, "c": 11.731, "alpha": 73.05, "beta": 83.58, "gamma": 67.27}, "sites": [["Fe", "2i", 0.1051, 0.2173, 0.1634], ["B", "2i", 0.2642, 0.723, 0.1636], ["C", "2i", 0.0597, 0.1454, 0.3392], ["C", "2i", 0.0612, 0.0227, 0.2803], ["C", "2i", 0.097, 0.6974, 0.7107], ["C", "2i", 0.0993, 0.8901, 0.8061], ["C", "2i", 0.1944, 0.7195, 0.8002], ["C", "2i", 0.2023, 0.3154, 0.9957], ["C", "2i", 0.1988, 0.2944, 0.576], ["C", "2i", 0.24, 0.1398, 0.0201], ["C", "2i", 0.2597, 0.3553, 0.461], ["C", "2i", 0.2977, 0.3387, 0.0854], ["C", "2i", 0.3344, 0.2204, 0.6695], ["C", "2i", 0.3602, 0.0502, 0.1268], ["C", "2i", 0.3945, 0.1772, 0.1664], ["C", "2i", 0.4066, 0.7362, 0.4685], ["C", "2i", 0.4566, 0.3403, 0.4388], ["C", "2i", 0.4674, 0.7955, 0.3527], ["P", "2i", 0.2944, 0.8823, 0.2311], ["H", "2i", 0.046, 0.3039, 0.5937], ["H", "2i", 0.1143, 0.4144, 0.9226], ["H", "2i", 0.1375, 0.5817, 0.6843], ["H", "2i", 0.1336, 0.9426, 0.8693], ["H", "2i", 0.1648, 0.1221, 0.4063], ["H", "2i", 0.1612, 0.8034, 0.0757], ["H", "2i", 0.155, 0.4143, 0.3876], ["H", "2i", 0.1794, 0.0831, 0.972], ["H", "2i", 0.1846, 0.644, 0.2405], ["H", "2i", 0.2525, 0.7496, 0.4861], ["H", "2i", 0.296, 0.4581, 0.0918], ["H", "2i", 0.2865, 0.1743, 0.7593], ["H", "2i", 0.3189, 0.6236, 0.8542], ["H", "2i", 0.4316, 0.6378, 0.1404], ["H", "2i", 0.4738, 0.1536, 0.2462], ["H", "2i", 0.498, 0.6104, 0.6509]], "relaxed_in": "r²SCAN+rVV10", "starting_structure": "a measured one from the Crystallography Open Database"}, "ground_state": {"method": "r²SCAN+rVV10", "program": "dft", "energy_above_hull_meV_per_atom": 235, "magnetic_order": "none"}, "notes_on_the_results": {"notes": ["By Löwdin's projections, Fe's d orbitals hold 6.88 electrons, and dxy + dx²−y² − (dxz + dyz)/2 − dz² is +0.56, with z along the axis of Vzz. These counts move charge from anions to cations, so they compare only between sites with like neighbours, and to about 0.03 electron. A positive imbalance makes Vzz more positive, but uneven p orbitals, which aren't counted, often outweigh it."]}, "run_times": {"this_property": ["r²SCAN+rVV10 single point with electric field gradients (70 atoms, 60 k-points): 34 s on 16 vCPUs (AMD EPYC).", "r²SCAN+rVV10 single point (70 atoms, 60 k-points): 47 s on 16 vCPUs (AMD EPYC).", "Together these used 22 vCPU-minutes."]}}